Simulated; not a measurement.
{"formula": "ZnNi2O4", "space_group": "I4_1/a", "property": "magnetic ground state among collinear orders", "method": {"name": "r²SCAN", "program": "dft", "known_error": "On insulators without a U in our tests, it told rightly whether a magnet has a net moment or is an antiferromagnet in 124 of 135, missed measured ordered moments by 0.4 μB on average, and gave an order to 9 of 22 that really have none. Its competing phases and elements may have used one too. Put on one zero, their energies agreed within 0.13 meV per atom in nine of ten, but about one magnetic run in fifty ended in another state."}, "notes": ["The moments are spins alone, and a site's is that within a sphere whose radius is about 0.4 of its atom's shortest bond."], "caution": "Some of these results are doubtful; see the notes after them.", "values": {"magnetic_order": "ferromagnetic", "kind_of_order_is_decided_in_this_method": true, "net_moment_μB_per_formula_unit": 2.0, "magnetisation_T": 0.34, "site_moments_μB": {"Ni": 0.86, "O": 0.05}, "list_of_orders": [{"order": "parallel spins", "energy_meV_per_magnetic_atom": 0}, {"order": "spins opposed in half of the Ni–Ni pairs at 2.88 Å, none at 2.92 Å and all at 4.96 Å", "energy_meV_per_magnetic_atom": 6.0}, {"order": "spins opposed in 1/4 of the Ni–Ni pairs at 2.88 Å, 1/4 at 2.92 Å and half at 4.96 Å", "energy_meV_per_magnetic_atom": 6.3}, {"order": "spins opposed in 1/4 of the Ni–Ni pairs at 2.88 Å, half at 2.92 Å and half at 4.96 Å", "energy_meV_per_magnetic_atom": 8.1}, {"order": "spins opposed in all of the Ni–Ni pairs at 2.88 Å, none at 2.92 Å and none at 4.96 Å", "energy_meV_per_magnetic_atom": 11.7}]}, "structure": {"origin_choice": 2, "cell": {"a": 5.843, "c": 8.01}, "sites": [["Zn", "4a", 0, 0.25, 0.125], ["Ni", "8d", 0, 0, 0.5], ["O", "16f", 0.0228, 0.0231, 0.7349]], "relaxed_in": "r²SCAN", "starting_structure": "a calculated one from the Materials Project"}, "ground_state": {"method": "r²SCAN", "program": "dft", "energy_above_hull_meV_per_atom": 0}, "notes_on_the_results": {"notes": ["By their coarse meshes of k-points, the list's energies can be several meV off.", "This is the lowest state found from nine collinear starts. The list's distances and energies, per Ni, are from rougher runs with fewer k-points, on the structure relaxed from parallel spins. With the two compared states relaxed and with the full k-points, the best other state lies 5.5 meV per Ni higher. The gap depends on the magnetic order: on the k-points of the final runs in r²SCAN, an order with opposed spins at +5.5 meV per Ni has a gap about 0.4 eV wider than the given order's. The list leaves out further states, from +9.3 up.", "Without a U, the gap in r²SCAN of a compound with moments on an open d shell can be several times too narrow."]}}